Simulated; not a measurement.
{"formula": "Ti4ON", "space_group": "I4_1md", "property": "plasma frequency and Fermi velocity", "method": {"name": "r²SCAN", "program": "The DFT code and BoltzTraP2 26.3.1", "known_error": "In our tests on 28 metals, its plasma frequencies missed the measured ones by 13% in the median and were mostly too high, most of all in the magnets Fe and FeSn, at 1.7 and 2.6 times the measured."}, "notes": ["BoltzTraP2 interpolated the bands from 138 irreducible k-points. The sums over the Fermi surface are at 300 K, without spin–orbit coupling. The plasma frequency is Drude's, unscreened. All electrons are taken to have one mean free path λ, which isn't calculated. Correlations that make electrons heavier are left out."], "structure": {"cell": {"a": 6.984, "c": 6.018}, "sites": [["Ti", "8b", 0, 0.2054, 0], ["Ti", "8b", 0, 0.2056, 0.4945], ["O", "4a", 0, 0, 0.7482], ["N", "4a", 0, 0, 0.2459]], "relaxed_in": "r²SCAN", "starting_structure": "a calculated one from the Alexandria database"}, "values": {"plasma_frequency_eV": 3.69, "rms_fermi_velocity_1e5_m_per_s": 3.83, "resistivity_times_mean_free_path_1e-16_ohm_m2": 14.2, "lowest_plasma_frequency_eV": 2.9, "highest_plasma_frequency_eV": 4.9, "resistivity_times_mean_free_path_along_best_axis_1e-16_ohm_m2": 8.13, "resistivity_times_mean_free_path_along_worst_axis_1e-16_ohm_m2": 22.8}, "ground_state": {"method": "r²SCAN", "program": "dft", "energy_above_hull_meV_per_atom": 23, "magnetic_order": "none"}, "notes_on_the_results": {"notes": ["The plasma frequency is 2.90 eV in the ab plane and 4.90 along c, with a root mean square of 3.69.", "The resistivity times λ is 22.8 × 10⁻¹⁶ Ω m² in the ab plane and 8.13 along c, with a harmonic mean of 14.2."]}, "run_times": {"this_property": ["r²SCAN single point with band energies (12 atoms, 7×7×7 k-mesh, bands at 59 k-points): 25 s on 4 vCPUs (AMD EPYC).", "r²SCAN single point with band energies, 2 runs (12 atoms, 7×7×7 k-mesh): 13 s (bands at 138 k-points) and 17 s (bands at 320 k-points) on 16 vCPUs (AMD EPYC).", "BoltzTraP2, band interpolation and Boltzmann transport, 2 runs (12 atoms, 6 bands): 3 s (59 irreducible k-points) and 3 s (138 irreducible k-points) on 4 vCPUs (AMD EPYC).", "Together these used 10 vCPU-minutes."]}}